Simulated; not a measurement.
{"series": "Ti in the voids of amorphous alloys that are about half Co", "what_changes": "the other metal", "about": "These values are gathered from the members' own records, and the series may have further members that aren't given here. A pair of members is compared in the methods that have both. The methods disagree on it if two put it in opposite orders, each by more than any stated margin, and it's otherwise too close to tell if one is within that margin. Signs are counted likewise. A percentage is null where the mean size is within the margin. Agreement between methods doesn't show that they're right.", "quantities": [{"quantity": "the mean solution energy of an extra atom that was put into a void, against its element, in eV", "methods_and_checks": ["Plane-wave PAW DFT, on paths that a learned potential proposed, in cells of 100 to 120 atoms that learned potentials quenched. The other methods are single points on them, and PBEsol's and RPBE's are scaled to their own volumes. This missed its check. In 16 scored cases in glasses of metals alone, the main method's mean barrier was on average 48% from the measured activation energy of diffusion (Hahn et al., 1987; Dörner and Mehrer, 1991; Sharma et al., 1994; Faupel et al., 2003; Rigoni et al., 2024), and too low in all, where our mark was 20%. So these single hops' barriers and rates shouldn't be taken for those of long-range diffusion. Changes between guests in one glass were off by a mean of 0.18 eV, or 65% of their measured size, and 8 of the 8 over 0.3 eV had the right sign. Ag's mean barrier in CuZr was 32% over a doubtful measurement that we had set aside beforehand. No solution energy was checked. Sites differ, so in nitrides and carbides a case's mean solution energy has a standard error of about 0.24 eV (34% of its typical size), and its mean barrier one of 0.23 eV (18%). In other hosts those are 0.16 eV (26%) and 0.18 eV (16%)."]}, {"quantity": "the mean barrier of the lowest single hop that was found from where it came to rest, in eV", "methods_and_checks": ["Plane-wave PAW DFT, on paths that a learned potential proposed, in cells of 100 to 120 atoms that learned potentials quenched. The other methods are single points on them, and PBEsol's and RPBE's are scaled to their own volumes. This missed its check. In 16 scored cases in glasses of metals alone, the main method's mean barrier was on average 48% from the measured activation energy of diffusion (Hahn et al., 1987; Dörner and Mehrer, 1991; Sharma et al., 1994; Faupel et al., 2003; Rigoni et al., 2024), and too low in all, where our mark was 20%. So these single hops' barriers and rates shouldn't be taken for those of long-range diffusion. Changes between guests in one glass were off by a mean of 0.18 eV, or 65% of their measured size, and 8 of the 8 over 0.3 eV had the right sign. Ag's mean barrier in CuZr was 32% over a doubtful measurement that we had set aside beforehand. No solution energy was checked. Sites differ, so in nitrides and carbides a case's mean solution energy has a standard error of about 0.24 eV (34% of its typical size), and its mean barrier one of 0.23 eV (18%). In other hosts those are 0.16 eV (26%) and 0.18 eV (16%)."], "members": [{"member": "amorphous Co₅₀Ti₅₀"}, {"member": "amorphous Co₅₀Zr₅₀"}, {"member": "amorphous Co₅₀Ta₅₀"}, {"member": "amorphous Co₅₅W₄₅"}]}, {"quantity": "the mean energy at that hop's top, against the guest's element, in eV", "methods_and_checks": ["Plane-wave PAW DFT, on paths that a learned potential proposed, in cells of 100 to 120 atoms that learned potentials quenched. The other methods are single points on them, and PBEsol's and RPBE's are scaled to their own volumes. This missed its check. In 16 scored cases in glasses of metals alone, the main method's mean barrier was on average 48% from the measured activation energy of diffusion (Hahn et al., 1987; Dörner and Mehrer, 1991; Sharma et al., 1994; Faupel et al., 2003; Rigoni et al., 2024), and too low in all, where our mark was 20%. So these single hops' barriers and rates shouldn't be taken for those of long-range diffusion. Changes between guests in one glass were off by a mean of 0.18 eV, or 65% of their measured size, and 8 of the 8 over 0.3 eV had the right sign. Ag's mean barrier in CuZr was 32% over a doubtful measurement that we had set aside beforehand. No solution energy was checked. Sites differ, so in nitrides and carbides a case's mean solution energy has a standard error of about 0.24 eV (34% of its typical size), and its mean barrier one of 0.23 eV (18%). In other hosts those are 0.16 eV (26%) and 0.18 eV (16%)."], "members": [{"member": "amorphous Co₅₀Ti₅₀"}, {"member": "amorphous Co₅₀Zr₅₀"}, {"member": "amorphous Co₅₀Ta₅₀"}, {"member": "amorphous Co₅₅W₄₅"}]}]}